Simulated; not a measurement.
{"formula": "Na3Y2MnSe6", "space_group": "C2/m", "property": "electric field gradients and quadrupole couplings", "method": {"name": "r²SCAN", "program": "dft", "known_error": "In our tests on 74 crystals, none a known magnet or with a U, 83 quadrupole couplings lay typically 10% from the measured ones, but small ones can be far off, and in four salts with nearly degenerate d orbitals Fe's Mössbauer splittings were mostly 1.6 to 3 times too large."}, "notes": ["The gradients are for atoms at rest. Vzz is the tensor's principal value of largest size. A coupling is the size of eQVzz/h, for the isotope's tabulated quadrupole moment Q (Stone, IAEA, INDC(NDS)-0833, 2021). A site's number counts its element's sites in the structure's order.", "The gradients are those of the magnetic state, whose order, uneven filling of the orbitals or slight distortion can give a site a gradient or an asymmetry that the structure's symmetry forbids. Where it makes a site's atoms differ, the largest is given. An NQR line leaves out the hyperfine field of that order, which would split it.", "The remaining notes are on the crystal's structure and ground state.", "Without a U, r²SCAN can turn an insulating sulfide or selenide with moments into a metal, as r²SCAN did GaV₄S₈ in our tests, though most such metals had no gap in HSE06 either.", "r²SCAN can give a metal moments that are too large, or that the real one lacks, and can choose the wrong order."], "caution": "Some of these results are doubtful; see the notes after them.", "structure": {"cell": {"a": 6.941, "b": 12.164, "c": 7.277, "beta": 108.19}, "sites": [["Na", "2a", 0, 0, 0], ["Na", "4g", 0, 0.331, 0], ["Y", "4h", 0, 0.1688, 0.5], ["Mn", "2d", 0, 0.5, 0.5], ["Se", "4i", 0.2682, 0, 0.7144], ["Se", "8j", 0.2374, 0.3412, 0.7293]], "relaxed_in": "r²SCAN", "starting_structure": "a calculated one from the Alexandria database"}, "values": {"sites": {"Na1": {"Vzz_1e21_V_per_m2": 0.92, "asymmetry": 0.33, "Vzz_axis": "towards a neighbouring Se", "isotope": "23Na", "quadrupole_coupling_size_MHz": 2.32, "highest_NQR_line_MHz": 1.18}, "Na2": {"Vzz_1e21_V_per_m2": -0.41, "asymmetry": 0.08, "Vzz_axis": "at 17° to its shortest bond (to Se)", "isotope": "23Na", "quadrupole_coupling_size_MHz": 1.02, "highest_NQR_line_MHz": 0.512}, "Y": {"Vzz_1e21_V_per_m2": -2.26, "asymmetry": 0.58}, "Mn": {"Vzz_1e21_V_per_m2": 2.37, "asymmetry": 0.16, "isotope": "55Mn", "quadrupole_coupling_size_MHz": 18.9, "highest_NQR_line_MHz": 5.64}, "Se1": {"Vzz_1e21_V_per_m2": 19.0, "asymmetry": 0.04}, "Se2": {"Vzz_1e21_V_per_m2": 9.52, "asymmetry": 0.26}}}, "ground_state": {"method": "r²SCAN", "program": "dft", "energy_above_hull_meV_per_atom": 41, "magnetic_order": "ferromagnetic"}, "notes_on_the_results": {"notes": ["At Y, Mn, Se1 and Se2, a coarser mesh of k-points may change the gradient by up to a quarter, or by 0.04 × 10²¹ V/m² where it is small.", "The remaining notes are on the crystal's structure and ground state.", "The ground state's Fermi level lies about 0.3 eV below a gap of about 1.3 eV, with 1 hole between them for every 12 atoms."]}, "run_times": {"this_property": ["r²SCAN single point with electric field gradients, 2 runs (12 atoms, spin-polarised): 65 s (288 k-points) and 1.9 min (9×9×9 k-mesh) on 16 vCPUs (Intel Xeon)."]}}